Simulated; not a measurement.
{"material": "amorphous Zr₆₄Cu₃₆", "nominal_atomic_percent": {"Cu": 36.0, "Zr": 64.0}, "how_its_cells_were_made": "The learned potential PET-MAD-S 1.6 cooled 6 melts of about 100 atoms (starting temperature 1700 to 1900 K) at 14 to 15 K/ps, with its pressure corrected to DFT's, to 45% of their starting temperature, and then to 300 K in a few ps. VASP, in r²SCAN at one k-point, without spin, then relaxed each glass's atoms and volume at 0 K. So fast a quench leaves more disorder than a real glass has, and the composition may really crystallise or unmix.", "cell": "Number 2 of 6. One cell's values scatter about the glass's.", "atoms_in_the_cell": {"Cu": 36, "Zr": 64}, "structure": {"method": "A learned potential's quench, relaxed in r²SCAN by VASP.", "cubic_cell_side_angstrom": 12.385, "positions_angstrom": {"Cu": [[4.02, 12.23, 4.29], [9.89, 11.39, 1.35], [6.52, 11.96, 10.74], [0.6, 2.98, 11.76], [2.4, 3.85, 4.24], [2.09, 1.41, 3.3], [1.22, 8.28, 11.95], [10.59, 4.79, 5.56], [3.07, 9.93, 0.22], [11.76, 5.5, 8.91], [1.86, 6.09, 8.66], [6.78, 10.24, 5.78], [8.61, 12.03, 5.87], [2.31, 5.79, 2.38], [11.69, 11.85, 12.18], [2.69, 11.48, 2.19], [6.35, 7.68, 1.32], [8.01, 9.66, 0.99], [0.15, 1.26, 7.3], [0.66, 10.25, 1.08], [8.04, 7.61, 11.77], [7.59, 5.63, 2.48], [11.2, 3.35, 7.53], [11.09, 7.0, 6.98], [8.07, 2.49, 12.03], [6.86, 1.06, 6.88], [2.95, 9.69, 7.81], [4.4, 7.5, 3.01], [2.79, 6.56, 4.78], [11.37, 4.59, 0.44], [4.58, 11.89, 0.27], [8.15, 10.02, 10.84], [2.22, 0.79, 8.7], [5.19, 6.42, 5.34], [8.93, 4.67, 0.5], [2.82, 2.41, 10.59]], "Zr": [[10.81, 10.66, 9.23], [10.12, 4.32, 2.96], [1.15, 5.59, 11.22], [12.25, 6.96, 1.29], [9.1, 8.12, 9.13], [2.07, 8.72, 2.79], [0.76, 3.45, 2.12], [7.67, 4.69, 10.42], [4.12, 9.19, 5.27], [10.4, 6.36, 11.16], [9.23, 5.14, 7.81], [5.41, 2.03, 11.65], [7.21, 2.88, 2.34], [9.29, 7.39, 1.76], [3.62, 4.45, 6.68], [6.74, 0.15, 4.09], [9.97, 0.95, 8.02], [6.37, 4.47, 7.67], [0.93, 8.45, 5.96], [9.27, 0.21, 10.99], [4.72, 4.85, 3.16], [4.54, 1.45, 2.23], [4.56, 11.88, 6.84], [4.16, 4.95, 10.14], [0.76, 5.14, 6.41], [4.0, 11.8, 9.94], [5.18, 10.29, 2.52], [9.96, 9.49, 6.53], [10.4, 3.28, 10.27], [0.07, 8.14, 9.21], [2.14, 0.76, 0.15], [7.24, 12.35, 1.09], [10.68, 9.33, 12.09], [1.27, 3.41, 8.72], [3.3, 3.85, 0.51], [0.13, 6.28, 3.95], [1.67, 11.15, 4.7], [6.83, 8.0, 3.9], [5.68, 9.54, 11.89], [8.85, 2.59, 5.71], [12.32, 0.93, 10.12], [9.58, 1.15, 3.29], [11.54, 9.42, 3.37], [7.42, 1.95, 9.24], [0.88, 11.13, 7.67], [3.66, 6.98, 0.4], [7.76, 11.19, 8.29], [12.28, 0.09, 2.44], [7.22, 7.65, 6.86], [7.42, 5.02, 4.97], [5.3, 2.47, 5.19], [4.55, 2.2, 8.38], [1.21, 10.66, 10.69], [3.23, 8.31, 10.15], [10.6, 2.01, 0.67], [9.64, 7.17, 4.7], [6.12, 7.1, 9.96], [2.42, 1.69, 6.04], [8.74, 10.31, 3.6], [12.01, 2.46, 4.87], [11.16, 11.93, 5.36], [3.95, 7.16, 7.57], [6.12, 5.19, 0.31], [5.58, 9.52, 8.7]]}}, "density": {"method": "The volume that VASP's r²SCAN gave after the learned potential's quench.", "known_error": "Against 31 measured amorphous metals it was 3% high on average, and its root-mean-square error in a change was 9%.", "g_per_cm3": 7.1}, "resistivity": {"method": "Calculated by the Kubo–Greenwood formula, in r²SCAN without spin, by our plane-wave PAW DFT code, at 500 eV on a shifted 3×3×3 mesh. The formula's delta function is broadened to a half-width of 0.1 eV at 1/e of its height. The conductivity is averaged over the axes. The structure is VASP's relaxed one, with no thermal motion, so the temperature enters only by the Fermi function. Spin–orbit coupling, localisation beyond the cell, and a real sample's impurities, voids and surfaces are left out.", "known_error": "It narrowly missed our bar on 93 measured amorphous metals with under 40% of Mn, Fe and Co. It was about 10% low on average, and the root-mean-square error of the logarithm was 26% (32% among films), against 53% for one constant. By a split made afterwards, the 71 that are based on transition metals give 21% against 28%, with 83% of clearly different pairs in the right order, where our bar is 85%. All ten that measure over 300 µΩ cm came out at 0.4 to 0.7 of that. Only one of the 93 held nitrogen, and none was a boride or phosphide of an early transition metal.", "cautions": ["Some of these results are doubtful; see the notes after them."], "at_300_k_microohm_cm": 166.0, "at_other_broadenings_microohm_cm": {"0.05 eV": 162.0, "0.2 eV": 158.0, "0.4 eV": 150.0}, "notes_on_the_results": {"cautions": ["In this cell, the program found no broadening at which the conductivity is level at 300 K.", "Among the checked alloys that were calculated at 100 to 200 µΩ cm, one constant did as well as this method (22%), so a small difference from another such alloy may not be real."]}}, "density_of_states": {"method": "Our sums over the same levels, in r²SCAN without spin, by our plane-wave PAW DFT code, each broadened by exp(−x²/s²) with s = 0.15 eV, and counting both spins.", "known_error": "It wasn't checked against measurements. A measured Sommerfeld coefficient is larger than the bare one, by the electrons' coupling to vibrations and spins.", "at_the_fermi_level_per_ev_and_atom": 0.9}, "run_times": ["r²SCAN ground state and Kubo–Greenwood sums in our DFT code (100 atoms): 340 s on 16 vCPUs (AMD EPYC)."]}